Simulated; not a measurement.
{"formula": "La(SeO3)Cl", "space_group": "Pnma", "property": "band gap", "method": {"name": "HSE06, without phonons or spin–orbit coupling, but for the values that name the coupling", "program": "dft"}, "notes": ["HSE06's band edges were sought on its k-mesh, at points where the ground state's bands lie at or near their edges, and where its own levels pointed to a narrower gap. So a place that symmetry doesn't fix is usually taken from those bands, and is only rough.", "Coordinates of k are in the reciprocal axes of the conventional cell."], "values": {"band_gap_eV": 6.09, "gap_type": "indirect", "valence_top_at": "zone-boundary point k = (0.5, 0, 0)", "conduction_bottom_at": "near k = (0.47, 0.43, 0.5)", "least_direct_gap_eV": 6.13, "least_direct_gap_at": "near k = (0.31, 0.38, 0.42)", "band_gap_with_spin_orbit_eV": 6.07}, "structure": {"cell": {"a": 7.51, "b": 7.319, "c": 9.249}, "sites": [["La", "4c", 0.1184, 0.25, 0.0369], ["Se", "4c", 0.2151, 0.25, 0.629], ["Cl", "4c", 0.4587, 0.25, 0.1793], ["O", "4c", 0.2528, 0.25, 0.8076], ["O", "8d", 0.1462, 0.578, 0.0692]], "relaxed_in": "r²SCAN", "starting_structure": "a guess, made by putting other elements into another crystal's structure, and relaxing or resizing it with learned potentials"}, "ground_state": {"method": "r²SCAN", "program": "dft", "energy_above_hull_meV_per_atom": 0, "band_gap_eV": 5.04, "magnetic_order": "none"}, "notes_on_the_results": {"notes": ["The gap with spin–orbit coupling is HSE06's, less the 0.02 eV that the coupling takes from the gap in r²SCAN on this structure."], "on_the_method": {"known_error": "In our tests on 19 crystals other than halides to which it gave over 6 eV, HSE06 missed the measured gap, mostly an edge of absorption, by 0.65 eV on average, and was usually too narrow."}}, "run_times": {"this_property": ["HSE06 single point with band energies (24 atoms, 18 k-points, bands at 9 k-points): 1.7 min on 16 vCPUs (Intel Xeon).", "r²SCAN+SOC single point with band energies (24 atoms, 24 k-points, with a search for the band edges over many further k-points): 30 s on 16 vCPUs (Intel Xeon).", "Together these used 35 vCPU-minutes.", "Of these, the runs added for a study of the band edges with spin–orbit coupling (methods run: r²SCAN+SOC) used 8.0 vCPU-minutes.", "A calculation may also rest on runs that weren't added for it."]}}